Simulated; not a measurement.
{"formula": "CrPt6Zn", "space_group": "P4/mmm", "property": "plasma frequency and Fermi velocity", "method": {"name": "r²SCAN", "program": "The DFT code and BoltzTraP2 26.3.1", "known_error": "In our tests on 28 metals, its plasma frequencies missed the measured ones by 13% in the median and were mostly too high, most of all in the magnets Fe and FeSn, at 1.7 and 2.6 times the measured."}, "notes": ["BoltzTraP2 interpolated the bands from 3876 irreducible k-points. The sums over the Fermi surface are at 300 K, without spin–orbit coupling. The plasma frequency is Drude's, unscreened. All electrons are taken to have one mean free path λ, which isn't calculated. Correlations that make electrons heavier are left out.", "These are the figures of the magnetic order that is given, and can change much with that order.", "The remaining notes are on the crystal's structure and ground state.", "r²SCAN can give a metal moments that are too large, or that the real one lacks, and can choose the wrong order."], "structure": {"cell": {"a": 3.898, "c": 7.779}, "sites": [["Cr", "1a", 0, 0, 0], ["Pt", "1c", 0.5, 0.5, 0], ["Pt", "1d", 0.5, 0.5, 0.5], ["Pt", "4i", 0, 0.5, 0.2486], ["Zn", "1b", 0, 0, 0.5]], "relaxed_in": "r²SCAN", "starting_structure": "a calculated one from the Open Quantum Materials Database"}, "values": {"plasma_frequency_eV": 3.83, "rms_fermi_velocity_1e5_m_per_s": 2.47, "resistivity_times_mean_free_path_1e-16_ohm_m2": 10.4, "lowest_plasma_frequency_eV": 3.2, "highest_plasma_frequency_eV": 4.11, "resistivity_times_mean_free_path_along_best_axis_1e-16_ohm_m2": 9.03, "resistivity_times_mean_free_path_along_worst_axis_1e-16_ohm_m2": 14.6}, "ground_state": {"method": "r²SCAN", "program": "dft", "energy_above_hull_meV_per_atom": 0, "magnetic_order": "antiferromagnetic"}, "notes_on_the_results": {"notes": ["The plasma frequency is 4.11 eV in the ab plane and 3.20 along c, with a root mean square of 3.83. On their own k-mesh, these sums have 1.37 states per eV and atom at the Fermi level.", "The resistivity times λ is 9.03 × 10⁻¹⁶ Ω m² in the ab plane and 14.6 along c, with a harmonic mean of 10.4."]}, "run_times": {"this_property": ["r²SCAN single point with band energies, 27 runs (16 atoms, 392 k-points, spin-polarised): from 34 s (bands at 44 k-points) to 1.7 min (bands at 320 k-points) on 16 vCPUs, summing to 33 min.", "BoltzTraP2, band interpolation and Boltzmann transport, 5 runs (16 atoms, 28 bands): from 5 s (44 irreducible k-points) to 31 s (1,467 irreducible k-points) on 4 vCPUs (AMD EPYC), summing to 59 s.", "BoltzTraP2, band interpolation and Boltzmann transport (16 atoms, 28 bands, 3,876 irreducible k-points): 90 s on 32 vCPUs (AMD EPYC).", "Together these used 9.7 vCPU-hours."]}}